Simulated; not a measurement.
{"material": "amorphous La₀.₈Sr₀.₂O₁.₄ on 4H-SiC", "family": "amorphous insulators on GaN and silicon carbide", "design": {"channel": "4H-SiC", "host": "La", "guest": "Sr", "share": 0.2, "nitrogen": 0}, "what": "one periodic stack of partly crystallised La₀.₈Sr₀.₂O₁.₄ and 4H-SiC(0001), with two interfaces", "formula": "La28Sr7C120H24O61Si120", "method": "Quenched from the melt with the learned potential PET-MAD, and partly relaxed in r²SCAN with the channel's inner planes held. The barriers use this stack's line-up, HSE06 edges for the channel, and dielectric-dependent PBE0 edges for the vibrating glass. The channel is two mirrored halves, whose backs are capped with hydrogen and face each other across a gap.", "check_against_measurements": {"summary": "Barriers for holes were compared with 18 photoemission values from three groups, mostly of simple oxides on GaN. A change of insulator within one group's values was 0.63 eV off, against 1.03 eV for predicting no change, but among the metal oxides alone it was hardly better than predicting no change. Barriers for electrons failed the same check (1.6 eV off, no better than no change), and oxynitrides, the interface's own dipole and the other properties are unchecked.", "properties": {"barrier for holes": {"bar": "missed, with an error in a change of 0.63 eV, where 0.5 was allowed and predicting no change gives 1.03", "least_change_taken_as_resolved": "0.65 eV"}}, "failed": {"barrier for electrons": "an error in a change of 1.63 eV, against a bar of 0.50 and 1.60 for predicting no change"}}, "known_limit": "Against 12 measured cases on GaN and SiC, ten of this method's conduction edges were within about 0.8 eV, as often high as low. MgO's was about 3 eV too low, and that of an oxide of Al and Ti 1.5 eV too high. So a change in the barrier for electrons between insulators was no better than predicting none.", "caveats": ["By our own rule, a cell is partly crystallised if its cations' strongest Bragg peak is over half a perfect crystal's. Glassy ones have 0.15 to 0.4 of it, and some lie between.", "The hybrid's gaps of these glasses can miss those of real films by about 2 eV either way. Silica's is 9.9 eV against a measured 8.9 (Afanas'ev and Stesmans, 2000), and MgO's barriers on GaN are 2.3 eV for holes and 0.1 for electrons, against a measured 1.2 and 2.8 (Supardan and colleagues, 2019)."], "caution": "Some of these results are doubtful; see the notes after them.", "quench_ps": 13.8, "partly_crystallised": true, "strongest_bragg_peak_of_the_cations": 0.508, "barriers_ev": {"electrons": -0.255, "holes": 2.05}, "r2scan_gap_at_one_k_point_ev": 1.617, "largest_force_left_ev_angstrom": 0.118, "structure_from_learned_potential": {"lattice_angstrom": [[9.228, 5.328, 0.0], [-9.228, 5.328, 0.0], [0.0, 0.0, 46.514]], "sites_fractional": [["Si", 0.0011, 0.5055, 0.5913], ["Si", 0.166, 0.8403, 0.5888], ["Si", 0.9908, 0.9968, 0.59], ["Si", 0.1647, 0.3313, 0.5923], ["Si", 0.3311, 0.6674, 0.5912], ["Si", 0.3369, 0.168, 0.5895], ["Si", 0.4982, 0.4972, 0.5891], ["Si", 0.6636, 0.8271, 0.5886], ["Si", 0.5007, 0.9983, 0.5904], ["Si", 0.6679, 0.3364, 0.5894], ["Si", 0.8335, 0.6669, 0.5842], ["Si", 0.83, 0.1647, 0.5899], ["C", 0.1663, 0.6702, 0.5765], ["C", 0.3357, 0.0017, 0.5755], ["C", 0.1644, 0.1647, 0.5773], ["C", 0.3305, 0.4989, 0.577], ["C", 0.498, 0.8308, 0.5761], ["C", 0.5008, 0.3339, 0.5752], ["C", 0.6639, 0.6626, 0.5743], ["C", 0.8286, 0.9983, 0.5752], ["C", 0.6656, 0.1677, 0.5761], ["C", 0.8351, 0.4997, 0.5751], ["C", 0.9984, 0.836, 0.5747], ["C", 0.9998, 0.335, 0.5776], ["Si", 0.1668, 0.6671, 0.5357], ["Si", 0.3342, 0.0004, 0.5352], ["Si", 0.1661, 0.1666, 0.536], ["Si", 0.3323, 0.4996, 0.5359], ["Si", 0.4992, 0.8329, 0.5355], ["Si", 0.5, 0.3332, 0.535], ["Si", 0.666, 0.6658, 0.5342], ["Si", 0.8325, 0.0, 0.5351], ["Si", 0.6663, 0.1667, 0.5355], ["Si", 0.8339, 0.4997, 0.5347], ["Si", 0.9999, 0.8341, 0.5344], ["Si", 0.0003, 0.3339, 0.5362], ["C", 0.1667, 0.5, 0.5216], ["C", 0.3333, 0.8333, 0.5216], ["C", 0.1667, 1.0, 0.5216], ["C", 0.3333, 0.3333, 0.5216], ["C", 0.5, 0.6667, 0.5216], ["C", 0.5, 0.1667, 0.5216], ["C", 0.6667, 0.5, 0.5216], ["C", 0.8333, 0.8333, 0.5216], ["C", 0.6667, 1.0, 0.5216], ["C", 0.8333, 0.3333, 0.5216], ["C", 0.0, 0.6667, 0.5216], ["C", 0.0, 0.1667, 0.5216], ["Si", 0.1667, 0.5, 0.4809], ["Si", 0.3333, 0.8333, 0.4809], ["Si", 0.1667, 1.0, 0.4809], ["Si", 0.3333, 0.3333, 0.4809], ["Si", 0.5, 0.6667, 0.4809], ["Si", 0.5, 0.1667, 0.4809], ["Si", 0.6667, 0.5, 0.4809], ["Si", 0.8333, 0.8333, 0.4809], ["Si", 0.6667, 1.0, 0.4809], ["Si", 0.8333, 0.3333, 0.4809], ["Si", 0.0, 0.6667, 0.4809], ["Si", 0.0, 0.1667, 0.4809], ["C", 0.1667, 0.6667, 0.4673], ["C", 0.3333, 0.0, 0.4673], ["C", 0.1667, 0.1667, 0.4673], ["C", 0.3333, 0.5, 0.4673], ["C", 0.5, 0.8333, 0.4673], ["C", 0.5, 0.3333, 0.4673], ["C", 0.6667, 0.6667, 0.4673], ["C", 0.8333, 0.0, 0.4673], ["C", 0.6667, 0.1667, 0.4673], ["C", 0.8333, 0.5, 0.4673], ["C", 0.0, 0.8333, 0.4673], ["C", 0.0, 0.3333, 0.4673], ["Si", 0.1667, 0.6667, 0.4268], ["Si", 0.3333, 0.0, 0.4268], ["Si", 0.1667, 0.1667, 0.4268], ["Si", 0.3333, 0.5, 0.4268], ["Si", 0.5, 0.8333, 0.4268], ["Si", 0.5, 0.3333, 0.4268], ["Si", 0.6667, 0.6667, 0.4268], ["Si", 0.8333, 0.0, 0.4268], ["Si", 0.6667, 0.1667, 0.4268], ["Si", 0.8333, 0.5, 0.4268], ["Si", 0.0, 0.8333, 0.4268], ["Si", 0.0, 0.3333, 0.4268], ["C", 1.0, 0.5, 0.4133], ["C", 0.1667, 0.8333, 0.4133], ["C", 0.0, 0.0, 0.4133], ["C", 0.1667, 0.3333, 0.4133], ["C", 0.3333, 0.6667, 0.4133], ["C", 0.3333, 0.1667, 0.4133], ["C", 0.5, 0.5, 0.4133], ["C", 0.6667, 0.8333, 0.4133], ["C", 0.5, 1.0, 0.4133], ["C", 0.6667, 0.3333, 0.4133], ["C", 0.8333, 0.6667, 0.4133], ["C", 0.8333, 0.1667, 0.4133], ["Si", 1.0, 0.5, 0.3726], ["Si", 0.1667, 0.8333, 0.3726], ["Si", 0.0, 0.0, 0.3726], ["Si", 0.1667, 0.3333, 0.3726], ["Si", 0.3333, 0.6667, 0.3726], ["Si", 0.3333, 0.1667, 0.3726], ["Si", 0.5, 0.5, 0.3726], ["Si", 0.6667, 0.8333, 0.3726], ["Si", 0.5, 1.0, 0.3726], ["Si", 0.6667, 0.3333, 0.3726], ["Si", 0.8333, 0.6667, 0.3726], ["Si", 0.8333, 0.1667, 0.3726], ["C", 0.1667, 0.6667, 0.3591], ["C", 0.3333, 0.0, 0.3591], ["C", 0.1667, 0.1667, 0.3591], ["C", 0.3333, 0.5, 0.3591], ["C", 0.5, 0.8333, 0.3591], ["C", 0.5, 0.3333, 0.3591], ["C", 0.6667, 0.6667, 0.3591], ["C", 0.8333, 0.0, 0.3591], ["C", 0.6667, 0.1667, 0.3591], ["C", 0.8333, 0.5, 0.3591], ["C", 0.0, 0.8333, 0.3591], ["C", 0.0, 0.3333, 0.3591], ["H", 0.1667, 0.6667, 0.3361], ["H", 0.3333, 0.0, 0.3361], ["H", 0.1667, 0.1667, 0.3361], ["H", 0.3333, 0.5, 0.3361], ["H", 0.5, 0.8333, 0.3361], ["H", 0.5, 0.3333, 0.3361], ["H", 0.6667, 0.6667, 0.3361], ["H", 0.8333, 0.0, 0.3361], ["H", 0.6667, 0.1667, 0.3361], ["H", 0.8333, 0.5, 0.3361], ["H", 0.0, 0.8333, 0.3361], ["H", 0.0, 0.3333, 0.3361], ["Si", 0.0027, 0.5012, 0.9994], ["Si", 0.1687, 0.8335, 0.0075], ["Si", 0.0016, 0.0012, 0.0012], ["Si", 0.1587, 0.3263, 0.9989], ["Si", 0.3355, 0.667, 0.9973], ["Si", 0.3275, 0.1644, 0.9993], ["Si", 0.4977, 0.4982, 0.9976], ["Si", 0.6703, 0.8377, 0.9974], ["Si", 0.501, 0.0044, 0.9993], ["Si", 0.6662, 0.3348, 0.9997], ["Si", 0.8394, 0.6661, 0.9991], ["Si", 0.832, 0.1736, 0.0001], ["C", 0.1697, 0.6663, 0.0135], ["C", 0.3346, 0.0023, 0.0143], ["C", 0.1659, 0.1662, 0.0143], ["C", 0.3308, 0.4981, 0.0118], ["C", 0.5016, 0.8349, 0.0118], ["C", 0.4972, 0.3322, 0.0125], ["C", 0.6688, 0.6676, 0.0112], ["C", 0.8338, 0.0034, 0.0127], ["C", 0.6648, 0.1686, 0.0139], ["C", 0.8349, 0.4999, 0.0134], ["C", 0.0004, 0.8332, 0.0146], ["C", 0.9996, 0.3355, 0.014], ["Si", 0.1674, 0.6657, 0.0547], ["Si", 0.3343, 0.0012, 0.055], ["Si", 0.1669, 0.1674, 0.0543], ["Si", 0.3331, 0.4997, 0.053], ["Si", 0.5008, 0.8334, 0.0531], ["Si", 0.4993, 0.3335, 0.0535], ["Si", 0.6666, 0.6666, 0.0529], ["Si", 0.8329, 0.0007, 0.0536], ["Si", 0.6666, 0.1671, 0.0541], ["Si", 0.8331, 0.4995, 0.0539], ["Si", 0.9993, 0.8331, 0.0552], ["Si", 0.9998, 0.3336, 0.0541], ["C", 0.1667, 0.5, 0.0675], ["C", 0.3333, 0.8333, 0.0675], ["C", 0.1667, 1.0, 0.0675], ["C", 0.3333, 0.3333, 0.0675], ["C", 0.5, 0.6667, 0.0675], ["C", 0.5, 0.1667, 0.0675], ["C", 0.6667, 0.5, 0.0675], ["C", 0.8333, 0.8333, 0.0675], ["C", 0.6667, 1.0, 0.0675], ["C", 0.8333, 0.3333, 0.0675], ["C", 0.0, 0.6667, 0.0675], ["C", 0.0, 0.1667, 0.0675], ["Si", 0.1667, 0.5, 0.1083], ["Si", 0.3333, 0.8333, 0.1083], ["Si", 0.1667, 1.0, 0.1083], ["Si", 0.3333, 0.3333, 0.1083], ["Si", 0.5, 0.6667, 0.1083], ["Si", 0.5, 0.1667, 0.1083], ["Si", 0.6667, 0.5, 0.1083], ["Si", 0.8333, 0.8333, 0.1083], ["Si", 0.6667, 1.0, 0.1083], ["Si", 0.8333, 0.3333, 0.1083], ["Si", 0.0, 0.6667, 0.1083], ["Si", 0.0, 0.1667, 0.1083], ["C", 0.1667, 0.6667, 0.1218], ["C", 0.3333, 0.0, 0.1218], ["C", 0.1667, 0.1667, 0.1218], ["C", 0.3333, 0.5, 0.1218], ["C", 0.5, 0.8333, 0.1218], ["C", 0.5, 0.3333, 0.1218], ["C", 0.6667, 0.6667, 0.1218], ["C", 0.8333, 0.0, 0.1218], ["C", 0.6667, 0.1667, 0.1218], ["C", 0.8333, 0.5, 0.1218], ["C", 0.0, 0.8333, 0.1218], ["C", 0.0, 0.3333, 0.1218], ["Si", 0.1667, 0.6667, 0.1624], ["Si", 0.3333, 0.0, 0.1624], ["Si", 0.1667, 0.1667, 0.1624], ["Si", 0.3333, 0.5, 0.1624], ["Si", 0.5, 0.8333, 0.1624], ["Si", 0.5, 0.3333, 0.1624], ["Si", 0.6667, 0.6667, 0.1624], ["Si", 0.8333, 0.0, 0.1624], ["Si", 0.6667, 0.1667, 0.1624], ["Si", 0.8333, 0.5, 0.1624], ["Si", 0.0, 0.8333, 0.1624], ["Si", 0.0, 0.3333, 0.1624], ["C", 1.0, 0.5, 0.1758], ["C", 0.1667, 0.8333, 0.1758], ["C", 0.0, 0.0, 0.1758], ["C", 0.1667, 0.3333, 0.1758], ["C", 0.3333, 0.6667, 0.1758], ["C", 0.3333, 0.1667, 0.1758], ["C", 0.5, 0.5, 0.1758], ["C", 0.6667, 0.8333, 0.1758], ["C", 0.5, 1.0, 0.1758], ["C", 0.6667, 0.3333, 0.1758], ["C", 0.8333, 0.6667, 0.1758], ["C", 0.8333, 0.1667, 0.1758], ["Si", 1.0, 0.5, 0.2165], ["Si", 0.1667, 0.8333, 0.2165], ["Si", 0.0, 0.0, 0.2165], ["Si", 0.1667, 0.3333, 0.2165], ["Si", 0.3333, 0.6667, 0.2165], ["Si", 0.3333, 0.1667, 0.2165], ["Si", 0.5, 0.5, 0.2165], ["Si", 0.6667, 0.8333, 0.2165], ["Si", 0.5, 1.0, 0.2165], ["Si", 0.6667, 0.3333, 0.2165], ["Si", 0.8333, 0.6667, 0.2165], ["Si", 0.8333, 0.1667, 0.2165], ["C", 0.1667, 0.6667, 0.2301], ["C", 0.3333, 0.0, 0.2301], ["C", 0.1667, 0.1667, 0.2301], ["C", 0.3333, 0.5, 0.2301], ["C", 0.5, 0.8333, 0.2301], ["C", 0.5, 0.3333, 0.2301], ["C", 0.6667, 0.6667, 0.2301], ["C", 0.8333, 0.0, 0.2301], ["C", 0.6667, 0.1667, 0.2301], ["C", 0.8333, 0.5, 0.2301], ["C", 0.0, 0.8333, 0.2301], ["C", 0.0, 0.3333, 0.2301], ["H", 0.1667, 0.6667, 0.2531], ["H", 0.3333, 0.0, 0.2531], ["H", 0.1667, 0.1667, 0.2531], ["H", 0.3333, 0.5, 0.2531], ["H", 0.5, 0.8333, 0.2531], ["H", 0.5, 0.3333, 0.2531], ["H", 0.6667, 0.6667, 0.2531], ["H", 0.8333, 0.0, 0.2531], ["H", 0.6667, 0.1667, 0.2531], ["H", 0.8333, 0.5, 0.2531], ["H", 0.0, 0.8333, 0.2531], ["H", 0.0, 0.3333, 0.2531], ["La", 0.3587, 0.5128, 0.6597], ["Sr", 0.9243, 0.6973, 0.8708], ["O", 0.8072, 0.0068, 0.8467], ["O", 0.3291, 0.9435, 0.9086], ["O", 0.1324, 0.2979, 0.9647], ["La", 0.172, 0.5664, 0.7421], ["O", 0.9763, 0.0731, 0.6872], ["O", 0.941, 0.7064, 0.6777], ["La", 0.1016, 0.1373, 0.8648], ["La", 0.1712, 0.7309, 0.659], ["O", 0.9987, 0.5208, 0.6263], ["La", 0.8363, 0.024, 0.7953], ["La", 0.5733, 0.7271, 0.7299], ["O", 0.1136, 0.9086, 0.8456], ["O", 0.6622, 0.8005, 0.6227], ["O", 0.6681, 0.3399, 0.9646], ["Sr", 0.1129, 0.8787, 0.9409], ["O", 0.9687, 0.9836, 0.6247], ["La", 0.1433, 0.9982, 0.7943], ["Sr", 0.9389, 0.8526, 0.7241], ["La", 0.3162, 0.9565, 0.7291], ["La", 0.7512, 0.9614, 0.6581], ["O", 0.4949, 0.495, 0.9624], ["O", 0.9106, 0.8508, 0.7811], ["La", 0.8159, 0.229, 0.8634], ["La", 0.7231, 0.6306, 0.7921], ["O", 0.3308, 0.2056, 0.8886], ["O", 0.0818, 0.1862, 0.7785], ["O", 0.6782, 0.3561, 0.6242], ["O", 0.9492, 0.3472, 0.7293], ["La", 0.4807, 0.1887, 0.931], ["O", 0.6728, 0.4509, 0.9049], ["O", 0.0055, 0.9897, 0.9667], ["O", 0.3315, 0.6666, 0.9625], ["La", 0.4947, 0.3761, 0.7254], ["O", 0.5057, 0.4984, 0.624], ["Sr", 0.2893, 0.4592, 0.9321], ["La", 0.1134, 0.2253, 0.7257], ["La", 0.535, 0.2069, 0.7957], ["O", 0.3011, 0.2953, 0.6897], ["O", 0.3949, 0.806, 0.8463], ["La", 0.4266, 0.8209, 0.7951], ["O", 0.3118, 0.1429, 0.9645], ["O", 0.1568, 0.8614, 0.6229], ["O", 0.711, 0.6218, 0.843], ["La", 0.7352, 0.592, 0.6493], ["O", 0.1785, 0.5413, 0.687], ["O", 0.6993, 0.124, 0.6832], ["O", 0.0149, 0.5112, 0.9647], ["O", 0.343, 0.9793, 0.785], ["Sr", 0.8645, 0.5238, 0.7142], ["Sr", 0.4887, 0.8577, 0.9307], ["O", 0.0919, 0.7284, 0.735], ["O", 0.1748, 0.0543, 0.7397], ["La", 0.1603, 0.0773, 0.6564], ["O", 0.3002, 0.9777, 0.6799], ["O", 0.7126, 0.6075, 0.7391], ["O", 0.0423, 0.2505, 0.8993], ["O", 0.6152, 0.7686, 0.7974], ["O", 0.6483, 0.4092, 0.6847], ["La", 0.5201, 0.3929, 0.8631], ["La", 0.6944, 0.6581, 0.932], ["O", 0.3315, 0.4643, 0.7433], ["O", 0.9139, 0.8585, 0.9073], ["O", 0.5959, 0.6934, 0.6823], ["La", 0.8509, 0.3908, 0.9311], ["O", 0.5071, 0.9967, 0.6251], ["O", 0.5906, 0.2186, 0.8458], ["O", 0.322, 0.6648, 0.6263], ["La", 0.1824, 0.5408, 0.8492], ["La", 0.2906, 0.3878, 0.798], ["O", 0.9696, 0.4889, 0.8746], ["O", 0.5191, 0.6736, 0.9017], ["O", 0.6657, 0.0861, 0.7851], ["O", 0.8241, 0.1547, 0.6247], ["O", 0.6797, 0.8475, 0.9619], ["Sr", 0.9676, 0.3315, 0.659], ["O", 0.3524, 0.1754, 0.6243], ["O", 0.3881, 0.5098, 0.845], ["O", 0.5363, 0.1935, 0.7397], ["La", 0.726, 0.1406, 0.7322], ["O", 0.1645, 0.3279, 0.6278], ["O", 0.5174, 0.4044, 0.7814], ["La", 0.3492, 0.9979, 0.8621], ["O", 0.4918, 0.0189, 0.965], ["O", 0.3147, 0.2009, 0.8235], ["La", 0.597, 0.762, 0.8563], ["O", 0.7101, 0.1556, 0.9072], ["O", 0.8676, 0.6748, 0.9644], ["La", 0.9121, 0.0817, 0.9351], ["O", 0.4059, 0.7957, 0.7426], ["O", 0.2261, 0.5833, 0.7965], ["O", 0.8278, 0.1898, 0.9653], ["O", 0.7696, 0.9501, 0.7383], ["La", 0.5343, 0.172, 0.6576], ["O", 0.0662, 0.302, 0.8368]]}, "structure_after_r2scan": {"lattice_angstrom": [[9.228, 5.328, 0.0], [-9.228, 5.328, 0.0], [0.0, 0.0, 46.514]], "sites_fractional": [["Si", 0.0015, 0.5057, 0.5917], ["Si", 0.1666, 0.839, 0.5887], ["Si", 0.9908, 0.9975, 0.59], ["Si", 0.1662, 0.331, 0.592], ["Si", 0.3314, 0.6665, 0.5909], ["Si", 0.3369, 0.1665, 0.5895], ["Si", 0.4988, 0.4955, 0.589], ["Si", 0.6637, 0.8284, 0.5884], ["Si", 0.499, 0.996, 0.5898], ["Si", 0.6646, 0.3327, 0.5893], ["Si", 0.8334, 0.6675, 0.5791], ["Si", 0.8283, 0.1647, 0.5908], ["C", 0.166, 0.6692, 0.5766], ["C", 0.3347, 0.0004, 0.5754], ["C", 0.1646, 0.1639, 0.5773], ["C", 0.3318, 0.4986, 0.577], ["C", 0.4979, 0.8298, 0.5758], ["C", 0.4999, 0.3324, 0.575], ["C", 0.6642, 0.663, 0.5742], ["C", 0.8288, 0.9994, 0.5756], ["C", 0.665, 0.1665, 0.5761], ["C", 0.8338, 0.4995, 0.5756], ["C", 0.9987, 0.836, 0.5746], ["C", 0.9993, 0.3347, 0.5782], ["Si", 0.1672, 0.6669, 0.5358], ["Si", 0.3343, 0.0001, 0.5352], ["Si", 0.1661, 0.1666, 0.536], ["Si", 0.3323, 0.4991, 0.536], ["Si", 0.4992, 0.8329, 0.5354], ["Si", 0.4993, 0.3323, 0.535], ["Si", 0.6653, 0.6659, 0.5336], ["Si", 0.8325, 0.0009, 0.5353], ["Si", 0.6658, 0.166, 0.5356], ["Si", 0.8335, 0.4989, 0.5342], ["Si", 0.0007, 0.8349, 0.5338], ["Si", 0.0005, 0.3338, 0.5364], ["C", 0.1667, 0.5, 0.5216], ["C", 0.3333, 0.8333, 0.5216], ["C", 0.1667, 1.0, 0.5216], ["C", 0.3333, 0.3333, 0.5216], ["C", 0.5, 0.6667, 0.5216], ["C", 0.5, 0.1667, 0.5216], ["C", 0.6667, 0.5, 0.5216], ["C", 0.8333, 0.8333, 0.5216], ["C", 0.6667, 1.0, 0.5216], ["C", 0.8333, 0.3333, 0.5216], ["C", 0.0, 0.6667, 0.5216], ["C", 0.0, 0.1667, 0.5216], ["Si", 0.1667, 0.5, 0.4809], ["Si", 0.3333, 0.8333, 0.4809], ["Si", 0.1667, 1.0, 0.4809], ["Si", 0.3333, 0.3333, 0.4809], ["Si", 0.5, 0.6667, 0.4809], ["Si", 0.5, 0.1667, 0.4809], ["Si", 0.6667, 0.5, 0.4809], ["Si", 0.8333, 0.8333, 0.4809], ["Si", 0.6667, 1.0, 0.4809], ["Si", 0.8333, 0.3333, 0.4809], ["Si", 0.0, 0.6667, 0.4809], ["Si", 0.0, 0.1667, 0.4809], ["C", 0.1667, 0.6667, 0.4673], ["C", 0.3333, 0.0, 0.4673], ["C", 0.1667, 0.1667, 0.4673], ["C", 0.3333, 0.5, 0.4673], ["C", 0.5, 0.8333, 0.4673], ["C", 0.5, 0.3333, 0.4673], ["C", 0.6667, 0.6667, 0.4673], ["C", 0.8333, 0.0, 0.4673], ["C", 0.6667, 0.1667, 0.4673], ["C", 0.8333, 0.5, 0.4673], ["C", 0.0, 0.8333, 0.4673], ["C", 0.0, 0.3333, 0.4673], ["Si", 0.1667, 0.6667, 0.4268], ["Si", 0.3333, 0.0, 0.4268], ["Si", 0.1667, 0.1667, 0.4268], ["Si", 0.3333, 0.5, 0.4268], ["Si", 0.5, 0.8333, 0.4268], ["Si", 0.5, 0.3333, 0.4268], ["Si", 0.6667, 0.6667, 0.4268], ["Si", 0.8333, 0.0, 0.4268], ["Si", 0.6667, 0.1667, 0.4268], ["Si", 0.8333, 0.5, 0.4268], ["Si", 0.0, 0.8333, 0.4268], ["Si", 0.0, 0.3333, 0.4268], ["C", 1.0, 0.5, 0.4133], ["C", 0.1667, 0.8333, 0.4133], ["C", 0.0, 0.0, 0.4133], ["C", 0.1667, 0.3333, 0.4133], ["C", 0.3333, 0.6667, 0.4133], ["C", 0.3333, 0.1667, 0.4133], ["C", 0.5, 0.5, 0.4133], ["C", 0.6667, 0.8333, 0.4133], ["C", 0.5, 1.0, 0.4133], ["C", 0.6667, 0.3333, 0.4133], ["C", 0.8333, 0.6667, 0.4133], ["C", 0.8333, 0.1667, 0.4133], ["Si", 1.0, 0.5, 0.3726], ["Si", 0.1667, 0.8333, 0.3726], ["Si", 0.0, 0.0, 0.3726], ["Si", 0.1667, 0.3333, 0.3726], ["Si", 0.3333, 0.6667, 0.3726], ["Si", 0.3333, 0.1667, 0.3726], ["Si", 0.5, 0.5, 0.3726], ["Si", 0.6667, 0.8333, 0.3726], ["Si", 0.5, 1.0, 0.3726], ["Si", 0.6667, 0.3333, 0.3726], ["Si", 0.8333, 0.6667, 0.3726], ["Si", 0.8333, 0.1667, 0.3726], ["C", 0.1667, 0.6667, 0.3591], ["C", 0.3333, 0.0, 0.3591], ["C", 0.1667, 0.1667, 0.3591], ["C", 0.3333, 0.5, 0.3591], ["C", 0.5, 0.8333, 0.3591], ["C", 0.5, 0.3333, 0.3591], ["C", 0.6667, 0.6667, 0.3591], ["C", 0.8333, 0.0, 0.3591], ["C", 0.6667, 0.1667, 0.3591], ["C", 0.8333, 0.5, 0.3591], ["C", 0.0, 0.8333, 0.3591], ["C", 0.0, 0.3333, 0.3591], ["H", 0.1667, 0.6667, 0.3361], ["H", 0.3333, 0.0, 0.3361], ["H", 0.1667, 0.1667, 0.3361], ["H", 0.3333, 0.5, 0.3361], ["H", 0.5, 0.8333, 0.3361], ["H", 0.5, 0.3333, 0.3361], ["H", 0.6667, 0.6667, 0.3361], ["H", 0.8333, 0.0, 0.3361], ["H", 0.6667, 0.1667, 0.3361], ["H", 0.8333, 0.5, 0.3361], ["H", 0.0, 0.8333, 0.3361], ["H", 0.0, 0.3333, 0.3361], ["Si", 0.0013, 0.4996, 0.9995], ["Si", 0.1684, 0.8326, 0.01], ["Si", 0.0014, 0.0013, 0.0011], ["Si", 0.1585, 0.3259, 0.999], ["Si", 0.3356, 0.6663, 0.9975], ["Si", 0.3266, 0.1638, 0.9998], ["Si", 0.4963, 0.4959, 0.9978], ["Si", 0.6701, 0.8365, 0.9975], ["Si", 0.5008, 0.0027, 0.9995], ["Si", 0.6658, 0.3329, 0.9998], ["Si", 0.8384, 0.6638, 0.9994], ["Si", 0.832, 0.172, 0.0001], ["C", 0.169, 0.6656, 0.0134], ["C", 0.3341, 0.0012, 0.0144], ["C", 0.1654, 0.1658, 0.0144], ["C", 0.3304, 0.4975, 0.0119], ["C", 0.5013, 0.8338, 0.0119], ["C", 0.4971, 0.331, 0.0126], ["C", 0.6681, 0.6661, 0.0112], ["C", 0.8336, 0.0022, 0.0128], ["C", 0.6648, 0.1672, 0.014], ["C", 0.8341, 0.4984, 0.0135], ["C", 0.0001, 0.8325, 0.0145], ["C", 0.9994, 0.3347, 0.014], ["Si", 0.1672, 0.6652, 0.0549], ["Si", 0.3344, 0.0012, 0.0552], ["Si", 0.1666, 0.1675, 0.0542], ["Si", 0.3331, 0.4995, 0.0529], ["Si", 0.501, 0.8332, 0.0531], ["Si", 0.4991, 0.3332, 0.0534], ["Si", 0.6663, 0.666, 0.0528], ["Si", 0.833, 0.0008, 0.0536], ["Si", 0.6667, 0.1667, 0.054], ["Si", 0.8327, 0.4987, 0.0538], ["Si", 0.9991, 0.8331, 0.0554], ["Si", 0.9995, 0.3333, 0.0539], ["C", 0.1667, 0.5, 0.0675], ["C", 0.3333, 0.8333, 0.0675], ["C", 0.1667, 1.0, 0.0675], ["C", 0.3333, 0.3333, 0.0675], ["C", 0.5, 0.6667, 0.0675], ["C", 0.5, 0.1667, 0.0675], ["C", 0.6667, 0.5, 0.0675], ["C", 0.8333, 0.8333, 0.0675], ["C", 0.6667, 1.0, 0.0675], ["C", 0.8333, 0.3333, 0.0675], ["C", 0.0, 0.6667, 0.0675], ["C", 0.0, 0.1667, 0.0675], ["Si", 0.1667, 0.5, 0.1083], ["Si", 0.3333, 0.8333, 0.1083], ["Si", 0.1667, 1.0, 0.1083], ["Si", 0.3333, 0.3333, 0.1083], ["Si", 0.5, 0.6667, 0.1083], ["Si", 0.5, 0.1667, 0.1083], ["Si", 0.6667, 0.5, 0.1083], ["Si", 0.8333, 0.8333, 0.1083], ["Si", 0.6667, 1.0, 0.1083], ["Si", 0.8333, 0.3333, 0.1083], ["Si", 0.0, 0.6667, 0.1083], ["Si", 0.0, 0.1667, 0.1083], ["C", 0.1667, 0.6667, 0.1218], ["C", 0.3333, 0.0, 0.1218], ["C", 0.1667, 0.1667, 0.1218], ["C", 0.3333, 0.5, 0.1218], ["C", 0.5, 0.8333, 0.1218], ["C", 0.5, 0.3333, 0.1218], ["C", 0.6667, 0.6667, 0.1218], ["C", 0.8333, 0.0, 0.1218], ["C", 0.6667, 0.1667, 0.1218], ["C", 0.8333, 0.5, 0.1218], ["C", 0.0, 0.8333, 0.1218], ["C", 0.0, 0.3333, 0.1218], ["Si", 0.1667, 0.6667, 0.1624], ["Si", 0.3333, 0.0, 0.1624], ["Si", 0.1667, 0.1667, 0.1624], ["Si", 0.3333, 0.5, 0.1624], ["Si", 0.5, 0.8333, 0.1624], ["Si", 0.5, 0.3333, 0.1624], ["Si", 0.6667, 0.6667, 0.1624], ["Si", 0.8333, 0.0, 0.1624], ["Si", 0.6667, 0.1667, 0.1624], ["Si", 0.8333, 0.5, 0.1624], ["Si", 0.0, 0.8333, 0.1624], ["Si", 0.0, 0.3333, 0.1624], ["C", 1.0, 0.5, 0.1758], ["C", 0.1667, 0.8333, 0.1758], ["C", 0.0, 0.0, 0.1758], ["C", 0.1667, 0.3333, 0.1758], ["C", 0.3333, 0.6667, 0.1758], ["C", 0.3333, 0.1667, 0.1758], ["C", 0.5, 0.5, 0.1758], ["C", 0.6667, 0.8333, 0.1758], ["C", 0.5, 1.0, 0.1758], ["C", 0.6667, 0.3333, 0.1758], ["C", 0.8333, 0.6667, 0.1758], ["C", 0.8333, 0.1667, 0.1758], ["Si", 1.0, 0.5, 0.2165], ["Si", 0.1667, 0.8333, 0.2165], ["Si", 0.0, 0.0, 0.2165], ["Si", 0.1667, 0.3333, 0.2165], ["Si", 0.3333, 0.6667, 0.2165], ["Si", 0.3333, 0.1667, 0.2165], ["Si", 0.5, 0.5, 0.2165], ["Si", 0.6667, 0.8333, 0.2165], ["Si", 0.5, 1.0, 0.2165], ["Si", 0.6667, 0.3333, 0.2165], ["Si", 0.8333, 0.6667, 0.2165], ["Si", 0.8333, 0.1667, 0.2165], ["C", 0.1667, 0.6667, 0.2301], ["C", 0.3333, 0.0, 0.2301], ["C", 0.1667, 0.1667, 0.2301], ["C", 0.3333, 0.5, 0.2301], ["C", 0.5, 0.8333, 0.2301], ["C", 0.5, 0.3333, 0.2301], ["C", 0.6667, 0.6667, 0.2301], ["C", 0.8333, 0.0, 0.2301], ["C", 0.6667, 0.1667, 0.2301], ["C", 0.8333, 0.5, 0.2301], ["C", 0.0, 0.8333, 0.2301], ["C", 0.0, 0.3333, 0.2301], ["H", 0.1667, 0.6667, 0.2531], ["H", 0.3333, 0.0, 0.2531], ["H", 0.1667, 0.1667, 0.2531], ["H", 0.3333, 0.5, 0.2531], ["H", 0.5, 0.8333, 0.2531], ["H", 0.5, 0.3333, 0.2531], ["H", 0.6667, 0.6667, 0.2531], ["H", 0.8333, 0.0, 0.2531], ["H", 0.6667, 0.1667, 0.2531], ["H", 0.8333, 0.5, 0.2531], ["H", 0.0, 0.8333, 0.2531], ["H", 0.0, 0.3333, 0.2531], ["La", 0.3697, 0.5163, 0.659], ["Sr", 0.9337, 0.7004, 0.871], ["O", 0.8188, 0.0081, 0.8472], ["O", 0.3289, 0.9403, 0.9091], ["O", 0.1333, 0.2981, 0.9648], ["La", 0.1835, 0.5675, 0.7413], ["O", 0.9798, 0.0981, 0.6849], ["O", 0.9454, 0.7024, 0.678], ["La", 0.113, 0.1415, 0.8642], ["La", 0.1773, 0.7335, 0.6588], ["O", 0.9955, 0.5216, 0.6267], ["La", 0.8471, 0.024, 0.7956], ["La", 0.5881, 0.7349, 0.7283], ["O", 0.122, 0.9128, 0.846], ["O", 0.6619, 0.7984, 0.6224], ["O", 0.6682, 0.3379, 0.9647], ["Sr", 0.1061, 0.8684, 0.9419], ["O", 0.9693, 0.9828, 0.6247], ["La", 0.1553, 0.9993, 0.7943], ["Sr", 0.952, 0.8482, 0.7258], ["La", 0.3329, 0.9592, 0.7282], ["La", 0.7513, 0.9552, 0.6579], ["O", 0.4914, 0.4896, 0.9626], ["O", 0.9231, 0.8479, 0.7817], ["La", 0.8258, 0.2287, 0.8636], ["La", 0.7298, 0.6313, 0.7926], ["O", 0.34, 0.2074, 0.8893], ["O", 0.0917, 0.1838, 0.7787], ["O", 0.6767, 0.3496, 0.624], ["O", 0.9556, 0.3457, 0.7285], ["La", 0.4753, 0.1863, 0.9318], ["O", 0.6741, 0.4453, 0.9058], ["O", 0.0037, 0.9864, 0.9667], ["O", 0.3317, 0.6663, 0.9627], ["La", 0.5026, 0.3767, 0.7255], ["O", 0.515, 0.4993, 0.6237], ["Sr", 0.2869, 0.4576, 0.932], ["La", 0.1205, 0.2241, 0.7256], ["La", 0.5454, 0.2059, 0.7954], ["O", 0.3109, 0.2995, 0.6891], ["O", 0.4033, 0.8075, 0.846], ["La", 0.4345, 0.8176, 0.7947], ["O", 0.3086, 0.1401, 0.9651], ["O", 0.1525, 0.8583, 0.6227], ["O", 0.7191, 0.6225, 0.8437], ["La", 0.7426, 0.5775, 0.6497], ["O", 0.1914, 0.5469, 0.6864], ["O", 0.6351, 0.0478, 0.6879], ["O", 0.0155, 0.5123, 0.9647], ["O", 0.3538, 0.9787, 0.7851], ["Sr", 0.8734, 0.5226, 0.7151], ["Sr", 0.4916, 0.8575, 0.931], ["O", 0.1064, 0.7315, 0.7345], ["O", 0.188, 0.0557, 0.7388], ["La", 0.1631, 0.0814, 0.6561], ["O", 0.2979, 0.9792, 0.6793], ["O", 0.7196, 0.6082, 0.7389], ["O", 0.0499, 0.2488, 0.8993], ["O", 0.6268, 0.7719, 0.7991], ["O", 0.6628, 0.4008, 0.6847], ["La", 0.5284, 0.3925, 0.8631], ["La", 0.6919, 0.6523, 0.933], ["O", 0.338, 0.4612, 0.7434], ["O", 0.9146, 0.8504, 0.9085], ["O", 0.605, 0.683, 0.6815], ["La", 0.8517, 0.3876, 0.9313], ["O", 0.5017, 0.9895, 0.6245], ["O", 0.6003, 0.2183, 0.8457], ["O", 0.321, 0.6617, 0.626], ["La", 0.1911, 0.5434, 0.849], ["La", 0.2984, 0.3881, 0.7979], ["O", 0.9791, 0.4902, 0.8753], ["O", 0.5243, 0.6744, 0.9021], ["O", 0.6779, 0.0875, 0.7845], ["O", 0.8195, 0.1558, 0.626], ["O", 0.6795, 0.8451, 0.9621], ["Sr", 0.9884, 0.3345, 0.6584], ["O", 0.3541, 0.1732, 0.6244], ["O", 0.3942, 0.5094, 0.8451], ["O", 0.5491, 0.1978, 0.7405], ["La", 0.7331, 0.1358, 0.7321], ["O", 0.1703, 0.3275, 0.6276], ["O", 0.5264, 0.4044, 0.7817], ["La", 0.3564, 0.9977, 0.8625], ["O", 0.4889, 0.0156, 0.9653], ["O", 0.3221, 0.201, 0.8243], ["La", 0.6067, 0.7639, 0.8567], ["O", 0.7226, 0.1491, 0.9075], ["O", 0.869, 0.673, 0.9649], ["La", 0.9117, 0.0788, 0.9346], ["O", 0.4141, 0.7918, 0.7427], ["O", 0.232, 0.5825, 0.7958], ["O", 0.8283, 0.1861, 0.9653], ["O", 0.7885, 0.952, 0.7393], ["La", 0.5343, 0.1594, 0.6572], ["O", 0.0729, 0.3039, 0.8363]]}, "definitions": "The barrier for holes is the channel's valence edge less the insulator's, and that for electrons is the insulator's conduction edge less the channel's. By our own rule, the glass's valence edge passes over one filled level for every 20 anions, which in oxides usually puts it 0.2 to 0.7 eV under the highest, and with nitrogen can put it further. Its conduction edge passes over up to as many empty levels that are spread over fewer than ten atoms.", "notes_on_the_results": {"caveats": ["Half or more of this design's stacks partly crystallised, so its mean barriers aren't those of a wholly amorphous insulator."]}, "run_times": ["r²SCAN and HSE06 on the channel's crystal (8 atoms): 8 s on 16 vCPUs (Intel Xeon).", "melt, quench and vibrations of the glass with PET-MAD, 6 runs (96 atoms): 636 to 1,810 s each on 4 vCPUs (AMD EPYC, Intel Xeon).", "r²SCAN relaxation of the glass in the DFT code, 6 runs (96 atoms): 175 to 1,143 s each on 16 vCPUs (Intel Xeon).", "levels of the glass in the DFT code, once with HSE06 and twice with dielectric-dependent PBE0, 6 runs (96 atoms): 514 to 843 s each on 16 vCPUs (Intel Xeon).", "melt and quench of the insulator on the channel with PET-MAD, 10 runs (264 atoms): 719 to 1,829 s each on 16 vCPUs (AMD EPYC, Intel Xeon).", "r²SCAN relaxation of the stack in the DFT code, 10 runs (360 atoms): 271 to 690 s each on 16 vCPUs (AMD EPYC, Intel Xeon)."]}